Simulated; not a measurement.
{"formula": "MnV2S6", "space_group": "C2/m", "property": "band gap", "method": {"name": "HSE06, without phonons or spin–orbit coupling", "program": "dft", "known_error": "In our tests on 44 magnetic insulators of 3d metals, HSE06 missed the measured gap, mostly an edge of absorption, by 0.7 eV on average, and was usually too wide."}, "notes": ["The least direct gap is taken within one spin.", "HSE06 can open a false gap in a magnetic chalcogenide, pnictide or intermetallic compound of V, Cr, Fe, Co or Ni that is really a metal, or make a real gap far too wide: in one of our tests three times the measured one.", "Coordinates of k are in the reciprocal axes of the conventional cell.", "The remaining notes are on the crystal's structure and ground state.", "r²SCAN+rVV10 can give a metal moments that are too large, or that the real one lacks, and can choose the wrong order."], "caution": "The crystal's structure or ground state is in some doubt; see the notes after the results.", "structure": {"cell": {"a": 15.097, "b": 3.262, "c": 7, "beta": 107.49}, "sites": [["Mn", "2a", 0, 0, 0], ["V", "4i", 0.3258, 0, 0.651], ["S", "4i", 0.1623, 0, 0.0969], ["S", "4i", 0.166, 0, 0.5864], ["S", "4i", 0.4939, 0, 0.7603]], "relaxed_in": "r²SCAN+rVV10", "starting_structure": "a calculated one from the Alexandria database"}, "values": {"band_gap_eV": 0.07, "gap_type": "between opposite spins", "valence_top_at": "Γ", "conduction_bottom_at": "zone-boundary point k = (1, 0, −0.5)", "least_direct_gap_eV": 0.15, "least_direct_gap_at": "zone-boundary point k = (1, 0, −0.5)"}, "ground_state": {"method": "r²SCAN+rVV10", "program": "dft", "energy_above_hull_meV_per_atom": 22, "band_gap_eV": 0.0, "magnetic_order": "ferromagnetic", "kind_of_order_is_decided_in_this_method": false}, "notes_on_the_results": {"notes": ["The valence top is in the minority spin, and the conduction bottom in the other.", "The remaining notes are on the crystal's structure and ground state.", "The magnetic order is undecided, since the lowest states are too close to rank with confidence.", "The ground state's bands, in r²SCAN+rVV10, touch or overlap only slightly, and that functional can close a real gap."]}, "run_times": {"this_property": ["HSE06 single point with band energies, 3 runs (9 atoms, 96 k-points, spin-polarised): from 76 s (bands at 12 k-points) to 3.1 min (bands at 5 k-points) on 16 vCPUs, summing to 5.6 min.", "PBEsol+U single point, 3 runs (9 atoms, 15 k-points, spin-polarised): 6 to 7 s each on 4 vCPUs (AMD EPYC), summing to 20 s.", "PBEsol+U search for the lowest filling of the orbitals (9 atoms, 15 k-points, spin-polarised, light settings): 83 s on 4 vCPUs (AMD EPYC).", "PBEsol+U single point, 3 runs (9 atoms, 15 k-points, spin-polarised): 5 to 8 s each on 4 vCPUs (AMD EPYC), summing to 20 s.", "HSE06 single point with band energies (9 atoms, 96 k-points, bands at 12 k-points, spin-polarised): 10 min on 16 vCPUs (AMD EPYC).", "Together these used 4.4 vCPU-hours."]}}